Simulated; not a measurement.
{"formula": "TlTaOI4", "space_group": "C2", "property": "band gap", "method": {"name": "HSE06, without phonons or spin–orbit coupling, but for the values that name the coupling", "program": "dft", "known_error": "We have no test on such crystals, and in our tests on other compounds of early transition metals HSE06 was usually wider than the measured gap, mostly an edge of absorption, by 0.4 to 1.0 eV."}, "notes": ["HSE06's band edges were sought on its k-mesh, at points where the ground state's bands lie at or near their edges, and where its own levels pointed to a narrower gap. So a place that symmetry doesn't fix is usually taken from those bands, and is only rough.", "The change that spin–orbit coupling makes to the gap is from HSE06 made self-consistent with it.", "In our tests on five halides of Tl or Pb, HSE06's gap with the coupling was 0.4 to 1.0 eV narrower than the measured one.", "Coordinates of k are in the reciprocal axes of the conventional cell."], "structure": {"cell": {"a": 14.495, "b": 3.924, "c": 8.207, "beta": 106.79}, "sites": [["Tl", "2a", 0, 0, 0], ["Ta", "2b", 0, 0.5295, 0.5], ["O", "2b", 0, 0.0026, 0.5], ["I", "4c", 0.1405, 0.497, 0.3327], ["I", "4c", 0.1439, 0.4977, 0.8088]], "relaxed_in": "r²SCAN+rVV10", "starting_structure": "a calculated one, made by putting other elements into a structure from the Materials Project or the Crystallography Open Database and relaxing it with the learned potential PET-OMat"}, "values": {"band_gap_eV": 1.3, "gap_type": "indirect", "valence_top_at": "zone-boundary point k = (0, 0, 0.5)", "conduction_bottom_at": "near k = (0, 0.52, 0)", "least_direct_gap_eV": 1.63, "least_direct_gap_at": "zone-boundary point k = (0, 0, 0.5)", "band_gap_with_spin_orbit_eV": 1.05, "least_direct_gap_with_spin_orbit_eV": 1.36}, "ground_state": {"method": "r²SCAN+rVV10", "program": "dft", "energy_above_hull_meV_per_atom": 0, "band_gap_eV": 0.94, "band_gap_with_spin_orbit_eV": 0.68, "magnetic_order": "none"}, "run_times": {"this_property": ["HSE06 single point with band energies (7 atoms, 80 k-points, bands at 5 k-points): 47 s on 16 vCPUs (AMD EPYC).", "HSE06 single point (7 atoms, 80 k-points): 2.0 min on 16 vCPUs (AMD EPYC).", "HSE06 single point with band energies (7 atoms, 24 k-points, bands at 2 k-points): 8 s on 16 vCPUs (AMD EPYC 9R45).", "HSE06+SOC single point with band energies (7 atoms, 24 k-points, bands at 2 k-points): 77 s on 16 vCPUs (Intel Xeon 6975P-C).", "Together these used 68 vCPU-minutes."]}}